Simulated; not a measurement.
{"formula": "Mg4Al3", "space_group": "P6_3/m", "property": "electric field gradients and quadrupole couplings", "method": {"name": "r²SCAN", "program": "dft", "known_error": "In our tests on 74 crystals, 83 quadrupole couplings of various elements lay typically 10% from the measured ones, and within 25% four times in five, though small ones can be far off."}, "notes": ["The gradients are for atoms at rest. Vzz is the tensor's principal value of largest size. A coupling is the size of eQVzz/h, for the isotope's tabulated quadrupole moment Q (Stone, IAEA, INDC(NDS)-0833, 2021). A site's number counts its element's sites in the structure's order."], "caution": "Some of these results are doubtful; see the notes after them.", "structure": {"cell": {"a": 7.988, "c": 4.92}, "sites": [["Mg", "2c", "1/3", "2/3", 0.25], ["Mg", "6h", 0.0366, 0.2403, 0.25], ["Al", "6h", 0.4835, 0.3869, 0.25]], "relaxed_in": "r²SCAN", "starting_structure": "a calculated one from the Open Quantum Materials Database"}, "values": {"sites": {"Mg1": {"Vzz_1e21_V_per_m2": 0.04, "asymmetry": 0.0, "isotope": "25Mg", "quadrupole_coupling_size_MHz": 0.213, "highest_NQR_line_MHz": 0.064}, "Mg2": {"Vzz_1e21_V_per_m2": 0.16, "asymmetry": 0.95, "isotope": "25Mg", "quadrupole_coupling_size_MHz": 0.75, "highest_NQR_line_MHz": 0.2}, "Al": {"Vzz_1e21_V_per_m2": -0.64, "asymmetry": 0.17, "Vzz_axis": "at right angles to c (towards a neighbouring Mg)", "isotope": "27Al", "quadrupole_coupling_size_MHz": 2.27, "highest_NQR_line_MHz": 0.678}}}, "ground_state": {"method": "r²SCAN", "program": "dft", "energy_above_hull_meV_per_atom": 59, "magnetic_order": "none"}, "notes_on_the_results": {"notes": ["By Löwdin's projections, Al's p orbital along the axis of Vzz holds 1.03 electrons, and the two across it 0.91 each on average. These counts move charge from anions to cations, so they compare only between sites with like neighbours, and to about 0.03 electron. In our tests an imbalance of under 0.2 electron followed the gradient poorly.", "At Mg1 and Mg2, a coarser mesh of k-points may change the gradient by up to a quarter, or by 0.04 × 10²¹ V/m² where it is small.", "Where the asymmetry is near 1, Vzz's sign and axis say little.", "The remaining notes are on the crystal's structure and ground state.", "Another structure of this formula, one from Alexandria in space group P6/mmm, lies 19 meV per atom below the crystal."]}, "run_times": {"this_property": ["r²SCAN single point with electric field gradients, 2 runs (14 atoms): 6 s (832 k-points) and 8 s (490 k-points) on 16 vCPUs.", "r²SCAN single point (14 atoms, 490 k-points): 13 s on 16 vCPUs (Intel Xeon).", "Together these used 7.2 vCPU-minutes."]}}